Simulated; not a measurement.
{"title": "On bare bixbyite Sc₂O₃(111), one Sc atom takes 1 CF₃COO", "sort": "removal by an acid", "process": "A model of a step in thermal atomic layer etching. Materials and reagents are varied systematically, so this pair needn't be a known or workable etch.", "surface": "bare bixbyite Sc₂O₃(111). The reacting atom is one of the top Sc atoms, chosen for its low coordination. It starts with 5 O as neighbours.", "notation": "Each energy is that of its equation's right side less the left, so it's negative where energy is released. What isn't in square brackets is a gas.", "series": [{"series": "On oxides, a metal atom takes 1 CF₃COO", "what_changes": "the surface", "here": "bare bixbyite Sc₂O₃(111)"}, {"series": "On the (111) face of a bixbyite oxide, a metal atom takes 1 CF₃COO", "what_changes": "the compound", "here": "Sc₂O₃"}, {"series": "On bare bixbyite Sc₂O₃(111), one Sc atom takes 1 of an anionic ligand", "what_changes": "the ligand", "here": "CF₃COO"}, {"series": "On bare bixbyite Sc₂O₃(111), one Sc atom takes one CF₃COO after another", "what_changes": "their number", "here": 1}], "method": {"slab": "The slab was cut from the crystal, at r²SCAN+rVV10's lattice, as a stoichiometric and nonpolar one whose ending the learned potential PET-MAD chose. Both its sides were relaxed in r²SCAN+rVV10 before its lowest atoms were held. For this record DFT relaxed all but the 34 held atoms of the slab's 120 (Sc₄₈O₇₂), in a periodic cell of 13.88 by 13.88 Å at 60° (1.67 nm²) that is 27.5 Å high.", "dft": "Plane-wave PAW DFT in our DFT code, with a cutoff of 570 eV (around which the plane waves fade out), the Γ point alone, Gaussian smearing of 0.02 eV and a dipole correction. Each gas is one molecule in a box, at the same cutoff. Structures were converged on r²SCAN+rVV10's own forces, to 0.03 eV/Å unless a doubt says otherwise, by our optimiser, in which a learned potential only chooses the next point. Each energy is then a single point with a search for lower electronic states, magnetic ones included. The values in HSE06-D3(BJ), rev-vdW-DF2, RPBE and ωB97M-V are such single points on r²SCAN+rVV10's structures, and not those methods' own minima or saddles. RPBE has no dispersion term, so can put a state that dispersion binds, as it does a large adsorbed molecule, far too high.", "search": "Each changed surface was searched with the potential PET-MAD-S 1.6, learned from r²SCAN without spin, with D3(BJ) added, in 432 relaxations from random starts, short hot dynamics, ligands placed anew, hops of anions and hops of protons. Only forms in which every ligand is whole and bonded to the reacting atom, and no other metal atom has moved by over 1.6 Å, were counted. Those counts include a deeper search, from new starts and with more moves of anions, for the surface with 1 CF₃COO on its Sc atom and 1 H on its O atoms. Molecules' shapes and spins were searched with the learned potential OrbMol-v2. DFT relaxed the lowest one or few of each, and its own lowest is given. A lower form may exist."}, "known_errors": ["This sort missed our check against whether acetylacetone etches oxide powders continuously, a little or not at all, which tests only an order. Over 9 cases, the energy of an atom's whole removal from one flat face in r²SCAN+rVV10 put 7 of 20 like pairs (35%) in the measured order, where the mark was 75% and chance gives 50%. So these energies alone don't tell which oxides an acid etches. No other acid was tested. Split afterwards, 4 of 6 pairs of one valence were right, but only 3 of the other 14. The likely reason is that these energies lack the entropy of the gas that is used up, and so favour a metal that takes more ligands.", "A search with twice the effort and another seed led DFT to a form of one of the changed surfaces over 0.1 eV lower in 11 of 46 repeated cases (by up to 1.33 eV). Those repeats were made without any deeper search. On halides, slabs with 1.5 to 2.1 times the atoms changed 12 cases' energies by 0.076 eV on average (2.1% of their mean size), and by at most 0.22. VASP, on the same structures and where it found the same total moments, changed 26 cases' energies by 0.035 eV on average (1.3% of their mean size), and by at most 0.18. A finer k-mesh changed 24 cases' energies by 0.007 eV on average (0.2% of their mean size), and by at most 0.08.", "With two or more ligands on the atom, one search alone can miss a far lower form. ", "Molecules and crystals passed our check of the changes between like cases, against measured or tabulated enthalpies, which include the vibrations that these energies lack. r²SCAN+rVV10's mean errors, with their shares of the enthalpies' mean size, were 0.17 eV (5%) for 19 sublimations of halides, 0.10 eV (9%) for 13 gaseous dimers and adducts, 0.31 eV (33%) for 9 gas reactions that each exchange two to four F for Cl (half of it from InF₃ alone) and 0.33 eV (35%) for 4 reactions that form gaseous acetylacetonates. In the first two groups its values mostly lie above the enthalpies. On r²SCAN+rVV10's structures the four shares were 4, 8, 50 and 52% in HSE06-D3(BJ); 11, 10, 39 and 46% in rev-vdW-DF2; 43, 42, 41 and 53% in RPBE; 4, 5, 35 and 24% in ωB97M-V.", "Energies are electronic ones, extrapolated to no smearing, with no zero-point, thermal or entropy terms and no spin–orbit coupling. They hold for this slab and coverage, and the slab's size wasn't varied for this case.", "These are differences between minima. No barrier was calculated, nor any decomposition of the ligands, and each gas is the one written molecule, though some would condense or form larger ones."], "values": [{"quantity": "energy to take up the last ligand from its acid", "definition": "[the starting surface] + CF₃COOH → [the surface with 1 CF₃COO on its Sc atom and 1 H on its O atoms]", "eV": {"r²SCAN+rVV10": -2.63, "HSE06-D3(BJ)": -2.67, "rev-vdW-DF2": -2.3, "RPBE": -1.53, "ωB97M-V": -2.74}, "agreement": "The 4 methods with dispersion agree on the sign, and span 0.44 eV, or 17% of r²SCAN+rVV10's value. RPBE, without dispersion, has the same sign as r²SCAN+rVV10."}], "notes": ["In the search for the surface with 1 CF₃COO on its Sc atom and 1 H on its O atoms, the learned potential met a form 0.62 eV below its own lowest, in which a ligand was no longer bonded to the reacting atom, and which DFT didn't calculate. That form was passed over, so the state may be metastable."], "states": {"about": "All of these are r²SCAN+rVV10's, unless a key names another method. An atom's number is its place in the cell, and a bonded neighbour is any atom within about 1.3 times the sum of the covalent radii. A slab's gap and edges are those of the whole thin slab at its k-points, surface states and underside included, so they aren't the material's own. The dipole is the whole cell's, and is positive where its positive end is on top. Numbers differ from state to state. Positions are those of the reacting atom, its ligands and their bonded neighbours, or of the atoms around a vacancy, with the vacuum along +z.", "each": [{"state": "the starting surface", "formula": "Sc₄₈O₇₂", "bonded_neighbours_Å": {"Sc23": "O100 2.03, O74 2.04, O104 2.08, O101 2.09, O83 2.23"}, "bonds_that_tie_it_to_the_surface_Å": {"Sc23": [2.03, 2.04, 2.08, 2.09, 2.23]}, "bader_charges_e": {"Sc23": 2.08}, "gap_eV": {"r²SCAN+rVV10": 4.13, "HSE06-D3(BJ)": 5.11}, "band_edges_from_the_vacuum_eV": {"r²SCAN+rVV10": {"highest_filled": -6.4, "lowest_empty": -2.27}, "HSE06-D3(BJ)": {"highest_filled": -7.08, "lowest_empty": -1.97}}, "dipole_e_Å": 0.0, "positions_Å": "Sc23 18.87 11.12 12.78; O74 19.23 11.01 10.78; O83 17.01 12.08 12.01; O100 17.41 9.79 13.26; O101 19.23 13.15 13.15; O104 20.63 10.08 13.15"}, {"state": "the surface with 1 CF₃COO on its Sc atom and 1 H on its O atoms", "formula": "Sc₄₈C₂HO₇₄F₃", "other_starts_relaxed_by_dft_lie_higher_by_eV": [0.0, 0.06, 0.06], "bonded_neighbours_Å": {"Sc23": "O100 2.02, O104 2.08, O101 2.11, O74 2.15, O121 2.26, O83 2.27", "H128": "O97 0.96"}, "bonds_that_tie_it_to_the_surface_Å": {"Sc23": [2.02, 2.08, 2.11, 2.15, 2.27]}, "ligands'_bonds_to_metal_atoms_Å": ["CF₃COO: O121–Sc23 2.26, O127–Sc22 2.16"], "rise_from_its_starting_place_Å": 0.13, "bader_charges_e": {"Sc23": 2.12, "O121": -1.25, "O127": -1.29, "sum over the ligands": -0.84}, "gap_eV": {"r²SCAN+rVV10": 4.16, "HSE06-D3(BJ)": 5.14}, "band_edges_from_the_vacuum_eV": {"r²SCAN+rVV10": {"highest_filled": -6.73, "lowest_empty": -2.56}, "HSE06-D3(BJ)": {"highest_filled": -7.41, "lowest_empty": -2.27}}, "dipole_e_Å": -0.3, "positions_Å": "Sc22 15.72 10.71 12.75; Sc23 18.88 11.15 12.91; O74 19.25 11.02 10.80; O83 17.02 12.09 11.99; O97 13.83 9.89 13.70; O100 17.47 9.72 13.11; O101 19.26 13.23 13.02; O104 20.65 10.08 13.17; O121 18.10 11.66 14.97; C122 16.93 11.74 15.36; C123 16.69 12.01 16.86; F124 17.81 11.96 17.58; F125 15.81 11.13 17.37; F126 16.16 13.25 17.01; O127 15.87 11.66 14.68; H128 13.80 10.00 14.66"}, {"state": "CF₃COOH", "formula": "C₂HO₂F₃", "bonded_neighbours_Å": {"H1": "O2 0.97"}, "bader_charges_e": {"H1": 0.61, "O8": -1.18}}]}, "run_times": ["r²SCAN+rVV10 relaxation in our DFT code, with the learned potential PET-MAD choosing the steps, 5 runs (120 to 128 atoms): 40 to 100 s each on 16 vCPUs (AMD EPYC).", "r²SCAN+rVV10 single point in our DFT code, with a search for lower electronic states, 5 runs (120 to 128 atoms): 96 to 123 s each on 16 vCPUs (AMD EPYC).", "search for low forms with the learned potential PET-MAD and D3(BJ), 4 runs (122 to 128 atoms): 1,977 to 4,020 s each on 16 vCPUs (AMD EPYC).", "search for low forms with the learned potential PET-MAD and D3(BJ) (120 atoms): 2,030 s on 32 vCPUs (Intel Xeon).", "rev-vdW-DF2 single point in our DFT code, with a search for lower electronic states, 2 runs (120 to 128 atoms): 44 to 63 s each on 16 vCPUs (AMD EPYC).", "RPBE single point in our DFT code, with a search for lower electronic states, 2 runs (120 to 128 atoms): 34 to 46 s each on 16 vCPUs (AMD EPYC).", "HSE06-D3(BJ) single point in our DFT code, with a search for lower electronic states, 2 runs (120 to 128 atoms): 22 to 25 s each on one H200.", "ωB97M-V single point in our DFT code, with a search for lower electronic states, 2 runs (120 to 128 atoms): 44 to 63 s each on one H200.", "search for a molecule's low forms with the learned potential OrbMol-v2 (8 atoms): 22 s on 8 vCPUs (AMD EPYC).", "r²SCAN+rVV10 relaxation of a molecule in our DFT code, with the learned potential OrbMol-v2 choosing the steps (8 atoms): 20 s on 16 vCPUs (AMD EPYC).", "r²SCAN+rVV10 single point of a molecule in our DFT code, with a search for lower electronic states (8 atoms): 38 s on 8 vCPUs (AMD EPYC).", "rev-vdW-DF2 single point of a molecule in our DFT code, with a search for lower electronic states (8 atoms): 27 s on 8 vCPUs (AMD EPYC).", "RPBE single point of a molecule in our DFT code, with a search for lower electronic states (8 atoms): 14 s on 8 vCPUs (AMD EPYC).", "HSE06-D3(BJ) single point of a molecule in our DFT code, with a search for lower electronic states (8 atoms): 15 s on one H200.", "ωB97M-V single point of a molecule in our DFT code, with a search for lower electronic states (8 atoms): 19 s on one H200."]}